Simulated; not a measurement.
{"formula": "BaSrMgP2", "space_group": "Cmc2_1", "property": "spin–orbit splittings at the band edges", "method": {"name": "r²SCAN with spin–orbit coupling", "program": "dft", "known_error": "In our tests on 11 semiconductors with no atom heavier than tellurium, r²SCAN's split-off energies were typically 5% under the measured ones (in Carrier and Wei, arXiv:cond-mat/0403409), while its gaps are usually too narrow, and its spin splittings have had only one test against measurement (Sakano et al., arXiv:1205.3005)."}, "notes": ["The bands, and so the gap, were made self-consistent with spin–orbit coupling, with no atom moved.", "Coordinates of k are in the reciprocal axes of the conventional cell.", "The remaining notes are on the crystal's structure and ground state.", "The gap in r²SCAN+rVV10 is typically 20 to 30% too narrow, by our tests."], "values": {"r²SCAN_gap_without_the_coupling_eV": 1.34, "r²SCAN_gap_with_the_coupling_eV": 1.32, "valence_top_at": "near k = (0.03, 0.03, 0)", "conduction_bottom_at": "zone-boundary point k = (0, 1, 0)", "valence_spin_splitting_meV": 27, "valence_spin_splitting_coefficient_α_eV_Å": 0.56, "conduction_spin_splitting_meV": 0, "conduction_spin_splitting_coefficient_α_eV_Å": "under 0.05"}, "structure": {"cell": {"a": 4.42, "b": 17.107, "c": 7.478}, "sites": [["Ba", "4a", 0, 0.203, 0], ["Sr", "4a", 0, 0.0341, 0.3181], ["Mg", "4a", 0, 0.4084, 0.1675], ["P", "4a", 0, 0.1631, 0.5862], ["P", "4a", 0, 0.445, 0.5211]], "relaxed_in": "r²SCAN+rVV10", "starting_structure": "a calculated one from the Open Quantum Materials Database"}, "ground_state": {"method": "r²SCAN+rVV10", "program": "dft", "energy_above_hull_meV_per_atom": 0, "magnetic_order": "none"}, "notes_on_the_results": {"notes": ["Without the coupling, the valence edge at Γ has three levels within 200 meV. With it, the second pair of levels there lies 42 meV lower than the first, and the third 216 meV lower. The closest fit to one threefold level has a split-off energy of 60 meV. That doesn't count as a value, since unrelated levels can fit an energy so far under their spread by chance.", "Without the coupling, the conduction edge isn't a threefold level that lies clear of the other bands, so it gets no split-off energy.", "Spins at the valence edge: the band's two branches lie 27 meV apart. The edge lies 0.041 Å⁻¹ from Γ, where time reversal makes them meet, and 8.7 meV higher than the band there. Near Γ they part by 2αk, with a linear coefficient α of 0.56 eV Å along [1 0 0] and next to nothing across it. The spins keep mostly to one axis, along [0 1 0]. Their component along it makes up 100% of their squared length, with each direction of k weighted by its splitting squared. Rashba's pattern makes up 50% of the spins' squared length, with the same weights.", "Spins at the conduction edge: the band's two branches lie within 1 meV of each other. Near the zone-boundary point k = (0, 1, 0) they have no splitting that is linear in k, or one with a coefficient under 0.05 eV Å. The fit gives about 0.014, which is too small to be resolved here."]}, "run_times": {"this_property": ["r²SCAN single point, 2 runs (10 atoms): 9 s (45 k-points) and 19 s (160 k-points) on 4 vCPUs (AMD EPYC).", "r²SCAN single point with band energies, 3 runs (10 atoms, 45 k-points): from 10 s (bands at 8 k-points) to 23 s (bands at 62 k-points) on 4 vCPUs (AMD EPYC), summing to 44 s.", "r²SCAN+SOC single point with band energies (10 atoms, 45 k-points, with a search for the band edges over many further k-points): 45 s on 16 vCPUs (Intel Xeon).", "Together these used 17 vCPU-minutes."]}}